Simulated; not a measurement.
{"formula": "Ba2Mg4Zn3Al", "space_group": "P-4m2", "property": "relaxed structure and formation energy", "method": {"name": "r²SCAN", "program": "dft", "known_error": "On alloys and other crystals with few anions or none in our tests, it missed measured formation enthalpies by 0.05 eV per atom and volumes by 1.5% on average. Its competing phases and elements may have used any of our builds. Put on one zero, their energies agreed within 0.13 meV per atom in nine of ten, but about one magnetic run in fifty ended in another state."}, "notes": ["The hull is built from a list of measured and predicted phases of these elements, in the same method. Most of those were relaxed by a learned potential and then loosely by DFT, which in a few left the potential's cell as it was.", "The states at the Fermi level are averaged over about 0.1 eV.", "A label such as Mg1 counts that element's sites, in the structure's order.", "Our list of phases has no other structure of this formula, so none was compared.", "r²SCAN can give a metal moments that are too large, or that the real one lacks, and can choose the wrong order."], "caution": "Some of these results are doubtful; see the notes after them.", "structure": {"cell": {"a": 4.913, "c": 11.042}, "sites": [["Ba", "2g", 0, 0.5, 0.2596], ["Mg", "1a", 0, 0, 0], ["Mg", "1b", 0.5, 0.5, 0], ["Mg", "2g", 0, 0.5, 0.6291], ["Zn", "1c", 0.5, 0.5, 0.5], ["Zn", "2g", 0, 0.5, 0.8805], ["Al", "1d", 0, 0, 0.5]], "relaxed_in": "r²SCAN", "before_relaxation": {"source": "a calculated one from the Alexandria database", "space_group": "P-4m2", "cell": {"a": 4.646, "c": 12.449}, "sites": [["Ba", "2g", 0, 0.5, 0.2535], ["Mg", "1a", 0, 0, 0], ["Mg", "1b", 0.5, 0.5, 0], ["Mg", "2g", 0, 0.5, 0.628], ["Zn", "1c", 0.5, 0.5, 0.5], ["Zn", "2g", 0, 0.5, 0.8616], ["Al", "1d", 0, 0, 0.5]]}}, "values": {"formation_energy_eV_per_atom": -0.095, "energy_above_hull_meV_per_atom": 89, "cohesive_energy_eV_per_atom": 1.99, "band_gap_eV": 0.0, "states_at_fermi_level_per_eV_per_atom": 0.56, "unenhanced_sommerfeld_coefficient_mJ_per_K2_per_mol_of_atoms": 1.32, "density_g_per_cm3": 3.71, "volume_Å3_per_atom": 26.66, "magnetic_order": "ferromagnetic", "kind_of_order_is_decided_in_this_method": false, "net_moment_μB_per_formula_unit": 0.55, "dimensions_of_bonding": 3, "is_polar": false, "nearest_neighbours_Å": {"Mg–Zn": 2.78, "Mg–Al": 2.84, "Ba–Zn": 3.62}, "neighbours": {"Ba": "6 Zn (2 at 3.62 and 4 at 3.80 Å), 2 Al at 3.62 Å and 8 Mg (4 at 3.69 and 4 at 3.78 Å)", "Mg1 and Mg2": "4 Zn at 2.79 Å, 4 Mg at 3.47 Å and 4 Ba at 3.78 Å", "Mg3": "3 Zn (1 at 2.78 and 2 at 2.84 Å), 2 Al at 2.84 Å and 4 Ba at 3.69 Å", "Zn1": "4 Mg at 2.84 Å, 4 Al at 3.47 Å and 4 Ba at 3.62 Å", "Zn2": "5 Mg (1 at 2.78 and 4 at 2.79 Å) and 4 Ba at 3.80 Å", "Al": "4 Mg at 2.84 Å, 4 Zn at 3.47 Å and 4 Ba at 3.62 Å"}, "lowest_mixture_of_other_formulas": [{"formula": "BaMg9Zn2", "space_group": "I4_1/amd", "share_of_atoms": 0.382, "formation_energy_eV_per_atom": -0.113, "structure_is_from": "Alexandria"}, {"formula": "Ba2Zn9Al", "space_group": "C2", "share_of_atoms": 0.315, "formation_energy_eV_per_atom": -0.272, "structure_is_from": "our own calculations"}, {"formula": "BaMg2", "space_group": "P6_3/mmc", "share_of_atoms": 0.17, "formation_energy_eV_per_atom": -0.097, "structure_is_from": "the Materials Project"}, {"formula": "Ba4Al5", "space_group": "P6_3/mmc", "share_of_atoms": 0.133, "formation_energy_eV_per_atom": -0.292, "structure_is_from": "the Materials Project"}], "energy_above_that_mixture_meV_per_atom": 89}, "notes_on_the_results": {"notes": ["DFT reaches this structure both by itself and after a learned potential has taken the relaxation's first steps. No distortion of lower symmetry was looked for, except any that an order of spins or orbitals brings, so the crystal may be unstable against one.", "The formation energy is relative to bcc Ba, hcp Mg, hcp Zn and fcc Al.", "The magnetic order is undecided, since no order with opposed spins was tried."]}, "run_times": {"relaxation_and_ground_state": ["The learned potential PET-MAD, first guess at the structure, which DFT may not use (10 atoms): 14 s on 4 vCPUs (AMD EPYC).", "r²SCAN single point, 7 runs (10 atoms): from 16 s (128 k-points, light settings) to 92 s (300 k-points, spin-polarised) on 4 vCPUs (AMD EPYC), summing to 4.3 min.", "r²SCAN relaxation, 3 runs (10 atoms, 144 k-points): from 6 s (2 steps) to 29 s (spin-polarised, 6 steps) on 16 vCPUs (AMD EPYC), summing to 56 s.", "r²SCAN relaxation (10 atoms, 64 k-points, 4 steps): 19 s on 4 vCPUs (AMD EPYC).", "r²SCAN single point with band energies (10 atoms, 300 k-points, bands at 104 k-points, spin-polarised): 34 s on 16 vCPUs (AMD EPYC).", "Together these used 43 vCPU-minutes."]}}